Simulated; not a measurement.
{"formula": "MgCN2", "space_group": "P6_3/mmc", "property": "point defect", "of": {"defect": "O on N's site"}, "method": {"name": "HSE06 supercell at one k-point, with the atoms held where r²SCAN left them after a search in PBEsol, and corrected for its size", "program": "VASP 6.6.1, with our DFT code for the band gap and the permittivities, and pydefect 0.10.1 for the correction"}, "notes": ["Charges from +1 to −1 were calculated, in a supercell of 72 atoms whose images lie 9.8 Å apart. There, at one mean-value k-point, away from Γ, VASP relaxed ten defect structures with PBEsol, and then, with r²SCAN, the best at each charge that the defect held. A relaxation stops, often at its first step in the second functional, once it is predicted to gain under 4 meV more in the first or 8 meV in the second, and that gain is counted. One that runs out of steps may have up to 50 meV left. The size correction (after Kumagai and Oba) uses a static permittivity of 6.0 to 12.1 by axis.", "Only the nearest neighbours are listed, so longer bonds may be left out.", "The remaining notes are on the crystal's structure and ground state.", "The gap in r²SCAN is typically 20 to 30% too narrow, by our tests."], "caution": "Some of these results are doubtful; see the notes after them.", "values": {"host_band_gap_eV": 4.97, "stable_charges": [1, 0, -1], "transition_levels": [{"charges": "+1/0", "above_valence_band_eV": 3.17, "below_conduction_band_eV": 1.8}, {"charges": "0/-1", "above_valence_band_eV": 3.38, "below_conduction_band_eV": 1.59}]}, "structure": {"cell": {"a": 3.263, "c": 9.421}, "sites": [["Mg", "2a", 0, 0, 0], ["C", "2c", "1/3", "2/3", 0.25], ["N", "4f", "1/3", "2/3", 0.1202]], "relaxed_in": "r²SCAN", "starting_structure": "a calculated one from the Alexandria database"}, "ground_state": {"method": "r²SCAN", "program": "our DFT code", "energy_above_hull_meV_per_atom": 0, "magnetic_order": "none"}, "notes_on_the_results": {"notes": ["VASP then ran HSE06 on three of the defect's structures and on the perfect cell, with the atoms held. Those are the states that were stable in r²SCAN or might become so, and the hybrid hasn't tested any other charge. The valence-band top is the perfect cell's highest level, moved by r²SCAN's step from its k-point to the true top, and the gap of 5.0 eV is HSE06's by our DFT code.", "As the Fermi level rises through the gap, the defect's charge goes from +1 to 0, then −1. (+1/0) lies 3.17 eV above the valence-band top and 1.80 eV below the conduction-band bottom. (0/−1) lies 3.38 eV above the valence-band top and 1.59 eV below the conduction-band bottom.", "Counting from the valence-band top, the study from r²SCAN's energies, in the same gap, has (+1/0) at 3.03 eV; (0/−1) at 3.36 eV.", "At a charge of +1, it has 1 C at 1.22 Å, where N had 1 C at 1.22 Å. At a charge of 0, with one unpaired electron and 72% of the atoms' spin on one C and one N, it has 1 C at 1.32 Å, where N had 1 C at 1.22 Å. At a charge of −1, it has 1 C at 1.47 Å and 3 Mg at 2.03 to 2.14 Å, where N had 1 C at 1.22 Å and 3 Mg at 2.20 Å.", "The charge 0 is stable by only 0.10 eV, which is within this method's error, so it may not be stable at all. HSE06 often makes so wide a gap too narrow, by a few tenths of an eV or, in the widest, by over 2 eV, so levels may lie further from one edge or both than is given, and one just inside the true gap may be missed.", "Another form of this crystal is 1 meV per atom lower, so this one may be unstable to a distortion that this supercell can't hold."], "on_the_method": {"known_error": "Twenty donors' levels were 0.13 eV from measured ones on average, but the eight deeper than 0.1 eV were 0.3 off and the worst 1.2."}}, "run_times": {"this_property": ["Our DFT code, r²SCAN single point (8 atoms, 147 k-points): 5 s on 4 vCPUs (AMD EPYC).", "Our DFT code, HSE06 single point (8 atoms, 72 k-points): 5 s on 16 vCPUs (Intel Xeon).", "Our DFT code, r²SCAN single point with band energies (8 atoms, 243 k-points, bands at 4 k-points): 3 s on 4 vCPUs (AMD EPYC).", "Our DFT code, r²SCAN DFPT Γ-point phonons, permittivity and Born charges with their ground state (8 atoms, 147 k-points, further k-points of its own for the field's response): 25 s on 4 vCPUs (AMD EPYC).", "pydefect, finite-size charge corrections, 12 runs: 2 to 3 s each on 4 vCPUs (AMD EPYC), summing to 30 s.", "Its runs, timed or not, include those on the perfect crystal, and the semilocal search for the defect's structures."]}}